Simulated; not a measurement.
{"subject": "Segregation of As in place of Si to the Σ11 (113)[1-10] symmetric tilt boundary of CoSi2 (fluorite)", "series": ["Guests in place of Si at the Σ11 (113)[1-10] symmetric tilt boundary of CoSi2 (fluorite), in which the guest changes", "As in place of Si at the grain boundaries of CoSi2 (fluorite), in which the boundary changes"], "method": "Plane-wave PAW r²SCAN, at a cutoff of 510 eV, with no spin–orbit coupling, zero-point energy or entropy. The periodic cell has 180 sites and one guest for every 0.94 nm² of the boundary, 8.4 Å from its images. Its size is fixed, and its second boundary, whose atoms are held, is 12.1 Å away. The learned potential PET-MAD proposed forms at the boundary from 94 starts. r²SCAN relaxed 13 of those forms, mostly the likeliest to be lowest. The perfect crystal, in a cell of 96 sites, was searched likewise. Throughout, the perfect crystal included, the guest replaces one Si atom. It may prefer another sort of site, which isn't compared here. A guest beside a vacancy wasn't tried, and a large one may lie lower there. Relaxations ran to 0.015 eV/Å, looser than the program's default, on 4 k-points with a Gaussian smearing of 0.25 eV. Each energy is a single point on 25 k-points, at a smearing of 0.15 eV, with a search for lower electronic states, extrapolated to no smearing. In those the program solves a few k-points and interpolates to the rest, which isn't its default, and the search's trials take a coarser mesh. The other cells' meshes are about as dense. The other methods are such single points on r²SCAN's lowest structures, scaled to their own volume of CoSi2: PBEsol (390 eV, lengths × 0.9993) and RPBE (390 eV, lengths × 1.0144). Neighbours are an element's atoms up to 1.25 times as far as its nearest. A Bader charge is left out where the program warned that the basins are ill-defined. A segregation energy is a form's energy less that of the guest's lowest form in the perfect crystal, so a negative one means that the boundary binds it. Whether the guest would dissolve or precipitate isn't tested.", "known_errors": "In our tests on 6 cases in conducting compounds, twice the area moved the lowest segregation energy by 0.03 eV on average (3% of the mean size, and at most 0.05 eV), and the change in the work of separation by 0.02 eV on average (2% of the mean size, and at most 0.03 eV). Harder searches on other potentials found a form over 0.05 eV lower, in the bulk or at the boundary, in 1 of 20 random cases, and on the faces in 1 of 20. The wider cells were of NiAl, RuAl and TiN, the searches were in those, ZrN and TaN, and neither had a silicide or an antisite. ", "lab_check": "Too few measurements could be compared to pass or fail our segregation energies in conducting compounds. Against the only one, a loosely measured free energy in NiAl, r²SCAN bound the guest too strongly, by 438% of the measured size.", "clean_boundary": {"method": "r²SCAN", "crystal": "fluorite", "sigma": 11, "disorientation_deg": 50.48, "energy_J_m2": 1.024, "excess_volume_A": 0.06, "work_of_separation_J_m2": 3.26, "roomiest_hole_radius_A": 2.29, "roomiest_hole_radius_in_the_bulk_A": 2.3, "repeat_in_coincidence_cells": 2, "found_by": "A search of 2,272 trials on interatomic potentials, ranked by the learned PET-MAD, varied the grains' slide, the boundary's number of atoms and its repeat, at the crystal's composition. r²SCAN relaxed the lowest candidates, and this is the lowest of those that ended soundly, or the simplest that ties with it."}, "in_the_perfect_crystal": [{"form": "in place of Si", "r²SCAN": {"site_without_the_guest": {"neighbours": "4 Co at a mean 2.30 Å and 6 Si at a mean 2.66 Å", "Voronoi_volume_A3": 13.5}, "guest_to_neighbours_A": {"Co": [2.3, 2.3, 2.3, 2.31], "Si": [2.71, 2.71, 2.72, 2.72, 2.72, 2.72]}, "guest_Voronoi_volume_A3": 14.0, "largest_move_of_the_host_A": 0.06, "guest_Bader_charge_e": -0.2}}], "at_the_boundary": [{"form": "in place of Si, on the plane (the roomiest site)", "such_places_per_nm2": 2.13, "r²SCAN": {"site_without_the_guest": {"neighbours": "4 Co at a mean 2.33 Å and 6 Si at a mean 2.74 Å", "Voronoi_volume_A3": 14.8}, "guest_to_neighbours_A": {"Co": [2.32, 2.36, 2.37, 2.37], "Si": [2.64, 2.85, 2.85, 2.85, 2.86, 2.91]}, "guest_Voronoi_volume_A3": 15.7, "largest_move_of_the_host_A": 0.15, "segregation_energy_eV": -0.14}}, {"form": "in place of Si, on the plane", "such_places_per_nm2": 2.13, "r²SCAN": {"site_without_the_guest": {"neighbours": "4 Co at a mean 2.33 Å and 6 Si at a mean 2.73 Å", "Voronoi_volume_A3": 14.7}, "guest_to_neighbours_A": {"Co": [2.31, 2.34, 2.35, 2.37], "Si": [2.63, 2.82, 2.84, 2.84, 2.85, 2.91]}, "guest_Voronoi_volume_A3": 15.5, "largest_move_of_the_host_A": 0.13, "segregation_energy_eV": -0.09}}, {"form": "in place of Si, 1.5 Å from the plane", "such_places_per_nm2": 2.13, "r²SCAN": {"site_without_the_guest": {"neighbours": "4 Co at a mean 2.38 Å and 6 Si at a mean 2.69 Å", "Voronoi_volume_A3": 13.7}, "guest_to_neighbours_A": {"Co": [2.29, 2.44, 2.45, 2.45], "Si": [2.56, 2.58, 2.71, 2.73, 2.92, 3.12]}, "guest_Voronoi_volume_A3": 14.5, "largest_move_of_the_host_A": 0.11, "segregation_energy_eV": 0.01}}, {"form": "in place of Si, 1.1 Å from the plane", "such_places_per_nm2": 2.13, "r²SCAN": {"site_without_the_guest": {"neighbours": "3 Co at a mean 2.28 Å and 4 Si at a mean 2.46 Å", "Voronoi_volume_A3": 13.2}, "guest_to_neighbours_A": {"Co": [2.23, 2.24, 2.43], "Si": [2.25, 2.56, 2.6, 2.64]}, "guest_Voronoi_volume_A3": 14.0, "largest_move_of_the_host_A": 0.11, "guest_Bader_charge_e": -0.69, "segregation_energy_eV": 0.02}}, {"form": "in place of Si, 1.4 Å from the plane", "such_places_per_nm2": 2.13, "r²SCAN": {"site_without_the_guest": {"neighbours": "4 Co at a mean 2.41 Å and 6 Si at a mean 2.69 Å", "Voronoi_volume_A3": 14.2}, "guest_to_neighbours_A": {"Co": [2.34, 2.46, 2.48, 2.49], "Si": [2.61, 2.65, 2.7, 2.72, 2.93, 3.05]}, "guest_Voronoi_volume_A3": 15.3, "largest_move_of_the_host_A": 0.14, "segregation_energy_eV": 0.05}}, {"form": "in place of Si, 1.5 Å from the plane", "such_places_per_nm2": 2.13, "r²SCAN": {"site_without_the_guest": {"neighbours": "4 Co at a mean 2.42 Å and 6 Si at a mean 2.67 Å", "Voronoi_volume_A3": 14.2}, "guest_to_neighbours_A": {"Co": [2.35, 2.51, 2.51, 2.54], "Si": [2.59, 2.67, 2.68, 2.73, 2.94, 3.05]}, "guest_Voronoi_volume_A3": 15.6, "largest_move_of_the_host_A": 0.18, "segregation_energy_eV": 0.06}}, {"form": "in place of Si, 1.1 Å from the plane (the tightest site)", "such_places_per_nm2": 2.13, "r²SCAN": {"site_without_the_guest": {"neighbours": "4 Co at a mean 2.34 Å and 6 Si at a mean 2.54 Å", "Voronoi_volume_A3": 12.1}, "guest_to_neighbours_A": {"Co": [2.25, 2.27, 2.46, 2.66], "Si": [2.27, 2.48, 2.54, 2.75]}, "guest_Voronoi_volume_A3": 13.0, "largest_move_of_the_host_A": 0.13, "guest_Bader_charge_e": -0.75, "segregation_energy_eV": 0.36}}], "lowest_form": {"segregation_energy_eV": {"r²SCAN": -0.14, "PBEsol": -0.17, "RPBE": -0.21}, "agreement": "The methods agree on the sign. In r²SCAN, PBEsol and RPBE the boundary binds the guest. They span 0.07 eV, or 33% of the largest."}, "cohesion": {"method": "The cell is parted at the weakest cut that was found for the clean boundary (others may be as weak) by 13 Å of vacuum, with a dipole correction, and relaxed. The change in the work of separation is the guest's energy on the faces less that in its lowest form at the boundary (Rice and Wang's measure), so a positive one strengthens it and a negative one embrittles it. This is ideal brittle parting, with no plasticity, and it matters only as far as the guest gathers there. r²SCAN relaxed 3 of the potential's forms on the faces.", "lab_check": "Too few measurements could be compared to pass or fail our changes to cohesion in conducting compounds. r²SCAN had the right sign for 0 of 2 guests that mechanical tests find to strengthen NiAl's boundaries, or for 2 of 2 with the guest left where the cut finds it. No other compound was checked.", "doubts": ["Some of these results are doubtful; see the notes after them."], "with_the_guest_in_its_lowest_form_on_or_just_under_either_face": {"form": "in place of Si, 0.2 Å beyond the outermost plane of a face that ends in Co and Si", "r²SCAN": {"site_without_the_guest": {"neighbours": "2 Co at a mean 2.34 Å and 3 Si at a mean 2.51 Å"}, "guest_to_neighbours_A": {"Co": [2.39, 2.47], "Si": [2.53, 2.54, 2.79]}, "largest_move_of_the_host_A": 0.1, "guest_Bader_charge_e": -0.4, "change_in_work_function_eV": -0.08, "segregation_energy_eV": -1.7}, "change_in_work_of_separation_eV_per_guest": {"r²SCAN": -1.56, "PBEsol": -1.42, "RPBE": -1.41}, "at_this_coverage": {"r²SCAN": {"J_m2": -0.27, "percent_of_the_clean_work": -8.2}}, "agreement": "The methods agree on the sign. In r²SCAN, PBEsol and RPBE it lowers the work of separation of the boundary. They span 0.15 eV, or 10% of the largest."}, "with_the_guest_left_where_that_cut_finds_it": "the same form", "notes_on_the_results": {"doubts": ["In r²SCAN, on the faces, the cell without the guest is magnetic, which may be an artefact.", "So its faces are metastable, and the value of a guest that disturbs them is unsure by up to about 0.6 eV."]}}, "structure": {"about": "The lowest form at the boundary, relaxed in r²SCAN, in Å, from the guest outwards. The boundary is normal to z.", "cell": [[9.397, 6.233, 0.0], [-5.638, 6.233, 0.0], [0.0, 0.0, 24.167]], "atoms": "As 0.00 0.00 0.00; Co -0.05 -1.16 2.01; Co -0.04 -1.02 -2.12; Co -0.01 2.37 -0.16; Co 1.82 0.67 -1.37; Si -0.06 1.11 2.39; Si -0.11 1.28 -2.54; Si -1.96 -1.70 -1.18; Si 1.83 -1.83 -1.18; Si 1.82 -1.92 1.09; Si -1.95 -1.87 1.06; Si -1.92 2.68 1.35; Si 3.58 -0.13 -0.02; Si 1.79 2.74 1.46; Si -0.08 -3.30 -1.64; Si -1.92 2.80 -1.55; Si 1.84 -0.60 3.25; Si -0.07 -3.51 1.44; Si -1.96 -0.61 3.23; Si 1.80 2.95 -1.66; Si -1.95 -0.46 -3.38; Si 1.83 -0.49 -3.46; Si -3.94 -0.15 -0.01; Co 1.83 1.68 3.46; Co 3.63 2.24 -0.06; Co -1.95 1.68 3.42; Co 3.69 -1.21 1.99; Co 3.67 -1.06 -2.13; Co -1.88 -3.97 -0.12; Co -3.87 2.21 -0.07; Si 3.69 1.09 2.25; Co 1.83 1.82 -3.64; Co -3.84 -1.23 1.99; Co -1.95 1.83 -3.64; Co -3.85 -1.08 -2.12; Si -0.05 4.42 1.06; Si -3.82 1.08 2.25; Si -0.06 -2.30 4.00; Si -3.74 1.24 -2.43; Si 3.77 1.24 -2.45; Si -0.06 -2.16 -4.17; Si -0.06 4.61 -1.18; Si -0.07 2.26 4.71; Si -3.82 -3.45 -1.52; Si -3.82 -3.56 1.34; Si -0.05 2.39 -4.89; Co -0.06 -4.56 3.44; Co -0.06 -4.41 -3.62; Co 1.82 5.08 2.02; Co 1.82 -1.74 5.22; Co -1.94 -1.74 5.21; Si 1.82 0.56 5.52; Si -1.95 0.57 5.51; Co -5.70 0.65 -1.36; Si -2.01 -4.97 -2.45; Si 1.82 3.94 4.01; Si -1.95 -5.11 2.25; Co -1.94 -1.59 -5.36; Co 1.81 -1.61 -5.40; Si 3.69 -2.31 4.01; Co 1.85 5.22 -2.14; Si 3.69 -2.16 -4.18; Si -3.83 -2.31 4.02; Si 1.82 0.70 -5.71; Si -1.95 0.70 -5.70; Si -3.83 -2.16 -4.18; Si -5.71 -1.80 -1.17; Si 1.82 4.07 -4.19; Si -5.72 -1.90 1.09; Si 3.71 2.24 4.71; Si 1.93 6.12 -0.01; Si -1.95 -3.99 4.68; Si -3.82 2.24 4.71; Si 5.56 -0.60 3.24; Si -0.06 -1.17 6.39; Si -1.93 -3.85 -4.88; Si 5.57 -0.46 -3.40; Si 3.70 2.38 -4.89; Si -5.69 -0.60 3.25; Si -3.83 2.38 -4.89; Si -0.07 -1.03 -6.58; Si -5.69 -0.50 -3.46; Co 5.57 1.68 3.41; Co -0.06 1.14 6.69; Co -0.07 4.50 5.21; Co 5.58 1.83 -3.63; Co -0.06 1.28 -6.87; Co -0.06 4.64 -5.37; Si 3.70 -1.17 6.40; Si -3.82 -1.17 6.40; Si 3.70 -1.03 -6.58; Si -3.81 -1.03 -6.58; Co 3.70 1.13 6.73; Co -3.82 1.13 6.73; Si 5.57 0.57 5.51; Co 3.70 1.27 -6.88; Co -5.70 -1.74 5.22; Si -5.70 0.56 5.51; Si 1.81 -2.85 7.21; Si -0.06 3.39 7.21; Co -3.82 1.28 -6.88; Si -1.93 -2.84 7.21; Si 5.57 0.71 -5.69; Co -5.70 -1.61 -5.41; Si -5.70 0.70 -5.70; Si 1.82 -2.71 -7.41; Si -1.95 -2.69 -7.38; Si -0.07 3.54 -7.39; Si 1.81 1.70 7.91; Si -1.94 1.70 7.92; Si 1.82 5.07 6.39; Si 1.82 1.84 -8.08; Si -1.94 1.85 -8.08; Si 1.81 5.21 -6.58; Co -1.94 -5.09 6.68; Si -0.07 0.03 8.64; Co -1.94 -4.95 -6.87; Co -0.06 -2.29 8.46; Si 3.69 3.39 7.21; Si -0.07 0.14 -8.84; Co -0.06 -2.14 -8.65; Si 3.70 3.53 -7.41; Si -0.07 -4.53 7.91; Si -0.06 -4.39 -8.08; Si 3.70 -0.01 8.70; Si -3.82 -0.01 8.70; Co 1.82 3.95 8.47; Co 3.70 -2.30 8.46; Co -3.82 -2.30 8.46; Si 3.71 0.13 -8.86; Si -3.81 0.14 -8.86; Co 3.70 -2.15 -8.68; Co -3.81 -2.14 -8.68; Co 1.81 4.09 -8.65; Si 5.58 1.70 7.92; Si 1.89 -1.73 9.64; Si 5.58 1.85 -8.08; Si -2.02 -1.71 9.66; Co 1.79 0.55 9.95; Si 1.82 -1.59 -9.84; Si -1.94 -1.55 -9.84; Co -1.92 0.61 9.97; Co 1.81 0.69 -10.08; Co -1.93 0.76 -10.10; Si -0.14 4.52 9.66; Co -0.07 -1.13 10.72; Si -0.06 4.68 -9.84; Si -1.95 -6.10 -8.84; Si 1.84 2.83 10.45; Si -0.04 -3.40 10.45; Si -0.06 1.34 10.91; Si -0.05 1.43 -10.99; Si -0.05 -3.20 -10.64; Si -1.95 2.97 10.57; Si 1.83 3.03 -10.64; Si -5.63 -1.73 9.64; Si -1.95 3.09 -10.75; Si 7.45 0.03 8.63; Co 5.60 0.61 9.97; Si -5.70 -1.59 -9.84; Co -5.73 0.56 9.95; Co 5.58 0.76 -10.10; Si 3.69 1.17 10.91; Co -5.71 0.69 -10.07; Si -3.83 1.17 10.91; Si -3.83 -3.26 10.57; Si 3.68 1.37 -11.03; Si -3.84 1.37 -11.03; Si -3.83 -3.14 -10.75; Co 1.81 5.11 10.72; Si -1.94 -4.89 10.91; Si -1.93 -4.80 -10.99; Si 1.69 -0.36 12.08; Si -1.81 -0.33 12.07; Co 1.75 -2.76 11.97; Co -1.88 -2.70 12.01; Co 0.00 3.53 12.01; Co 3.62 3.48 11.97; Si 5.70 -0.33 12.07; Si -5.83 -0.36 12.08"}, "run_times": ["relaxations with the learned potential PET-MAD, which propose the guest's sites, 3 runs (96 to 180 atoms): 49 to 552 s each on 16 vCPUs (AMD EPYC, Intel Xeon).", "r²SCAN relaxation, 17 runs (96 to 180 atoms): 70 to 703 s each on 8 vCPUs (AMD EPYC, Intel Xeon).", "r²SCAN single point, with a search for lower electronic states, in the DFT code, 2 runs (96 atoms): 477 to 557 s each on 8 vCPUs (AMD EPYC).", "PBEsol stresses of the perfect crystal, for its lattice, in the DFT code (3 atoms): 6 s on 16 vCPUs (AMD EPYC).", "PBEsol single point, with a search for lower electronic states, in the DFT code, 2 runs (96 atoms): 176 to 238 s each on 8 vCPUs (AMD EPYC).", "RPBE stresses of the perfect crystal, for its lattice, in the DFT code (3 atoms): 6 s on 16 vCPUs (AMD EPYC).", "RPBE single point, with a search for lower electronic states, in the DFT code, 2 runs (96 atoms): 163 to 244 s each on 8 vCPUs (AMD EPYC).", "r²SCAN single point, with a search for lower electronic states, in the DFT code, 5 runs (180 atoms): 58 to 111 s each on one H200.", "r²SCAN single point, with a search for lower electronic states, in the DFT code, 7 runs (180 atoms): 1,215 to 1,931 s each on 16 vCPUs (AMD EPYC, Intel Xeon).", "PBEsol single point, with a search for lower electronic states, in the DFT code (180 atoms): 490 s on 16 vCPUs (AMD EPYC).", "PBEsol single point, with a search for lower electronic states, in the DFT code, 3 runs (180 atoms): 21 to 44 s each on one H200.", "RPBE single point, with a search for lower electronic states, in the DFT code (180 atoms): 523 s on 16 vCPUs (AMD EPYC).", "RPBE single point, with a search for lower electronic states, in the DFT code, 2 runs (180 atoms): 23 to 38 s each on one H200.", "r²SCAN relaxation (180 atoms): 28 s on one H100.", "r²SCAN relaxation, 4 runs (180 atoms): 717 to 892 s each on 16 vCPUs (AMD EPYC).", "r²SCAN relaxation, 2 runs (180 atoms): 16 to 18 s each on one H200.", "RPBE single point, with a search for lower electronic states, in the DFT code (180 atoms): 41 s on one H100."]}